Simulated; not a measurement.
{"formula": "Ca2Pd5Cu2In", "space_group": "P4/mbm", "property": "dilute substitutional solute", "of": {"solute": "W"}, "method": {"name": "r²SCAN supercell, relaxed in a fixed cell and corrected for its strain", "program": "dft", "known_error": "In pure non-magnetic metals, plain r²SCAN missed 22 measured heats of solution by 0.13 eV on average and up to 0.5, 32 changes of volume by 0.6 Å³ and up to 3.8, with transition metals' the worst, and 18 bindings with a vacancy by 0.07 eV and up to 0.2, and all three heats at saturation were 0.3 to 0.7 eV too high; no compound was checked."}, "notes": ["One atom of W took the place of one of In or Pd or Ca or Cu in a supercell of 60 atoms that repeats every 9.5 Å, and the atoms were relaxed in the fixed cell. Each of five unlike sites was calculated.", "An element's sites are numbered in the order in which the structure lists them."], "caution": "Some of these results are doubtful; see the notes after them.", "values": {"replaces": "In", "heat_of_solution_from_its_element_eV": 2.8, "chemical_potential_of_the_replaced_atom_for_that_heat_from_its_element_eV": -0.93, "heat_of_solution_at_saturation_eV": 2.8, "change_of_volume_Å3_per_solute_atom": -4.2}, "structure": {"cell": {"a": 9.48, "c": 3.837}, "sites": [["Ca", "4g", 0.1741, 0.6741, 0], ["Pd", "2c", 0, 0.5, 0.5], ["Pd", "8j", 0.0676, 0.2075, 0.5], ["Cu", "4g", 0.3768, 0.8768, 0], ["In", "2a", 0, 0, 0]], "relaxed_in": "r²SCAN", "starting_structure": "a calculated one from the Alexandria database"}, "ground_state": {"method": "r²SCAN", "program": "dft", "energy_above_hull_meV_per_atom": 0, "magnetic_order": "none"}, "notes_on_the_results": {"notes": ["Its heat of solution on In is 2.80 eV, counted from bcc W (space group Im-3m). That is for the growth of the host that favours the solute most, with a chemical potential, counted from the element at 0 K, of −0.93 eV for In, in equilibrium with elemental Cu, solid CaPd₂ from the Materials Project and solid Pd₂CuIn from OQMD. The heat would be 2.82 eV on Pd1, 3.01 eV on Pd2, 3.21 eV on Ca and 3.34 eV on Cu, in the growth that favours each. So those differences needn't be site preferences. The W prefers the site of In to that of Pd1 by 0.13 eV where the host is grown poorest in In or Ca, the site of Pd1 to that of In by 0.11 eV where it is poorest in Pd, and the site of In to that of Pd1 by 0.02 eV where it is poorest in Cu. None of the compounds of W that were calculated would form first in that growth, so the heat at saturation is the same. The higher the heat at saturation, the less dissolves.", "With the W on In, relaxing moves the nearest atoms: 8 Pd by 0.11 Å inwards. The W stays on the site, and as nearest neighbours has 8 Pd at 2.71 Å. By the cell's stress and the host's bulk modulus, each atom of W would shrink the crystal by 4.2 Å³, or 24% of a mean atom's volume. The W has next to no moment.", "On Pd1 the W would change the volume by +5.2 Å³, has next to no moment, and has 4 Cu at 2.50 Å, 4 Pd at 2.69 Å and 4 Ca at 3.18 Å. On Pd2 it would change the volume by +3.8 Å³, has a moment of 0.70 μB, and has 2 Cu at 2.53 Å, 4 Pd at 2.70 to 2.88 Å and 2 In at 2.87 Å. On Ca it would change the volume by −8.9 Å³, has a moment of 0.86 μB, and has 3 Cu at 2.56 to 2.79 Å, 10 Pd at 2.76 to 3.63 Å and 1 In at 3.11 Å. On Cu it would change the volume by +9.8 Å³, has next to no moment, and has 6 Pd at 2.53 Å and 3 Ca at 2.92 to 3.04 Å.", "No site between the atoms was calculated. Each cell was relaxed again after the W had been pushed 0.3 Å off its place, so that no symmetry could hold it. That lowered the cell's energy by 0.06 eV for the lone W on Ca, and the results above are for that form. A lower form may still have been missed. Zero-point motion and the entropy of vibrations are left out."]}, "run_times": {"this_property": ["Choice of a supercell: 3 s on 16 vCPUs (AMD EPYC).", "r²SCAN single point, 15 runs: from 31 s (20 atoms, 450 k-points) to 17 min (60 atoms, 150 k-points, spin-polarised) on 16 vCPUs, summing to 73 min.", "r²SCAN relaxation in a fixed cell, 19 runs (60 atoms, 3×3×3 k-mesh): from 35 s (5 steps) to 13 min (spin-polarised, 6 steps) on 16 vCPUs, summing to 73 min.", "Together these used 39 vCPU-hours.", "Its runs, timed or not, include those on the perfect crystal, but not any shared ones behind its elements' energies and its competing phases."]}}